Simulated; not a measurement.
{"formula": "Rb2HgO2", "space_group": "I4/mmm", "property": "electronic permittivity and Born charges", "method": {"name": "HSE06 perturbation theory, with the ions held, on the structure from r²SCAN", "program": "dft", "known_error": "In our tests of HSE06 on 19 crystals without moments, the electronic permittivity was typically 2% from the measured one, and at worst 35% too low."}, "notes": ["The indices and the reflectance, at normal incidence, hold well below the gap and above the vibrations, and the polarisability is by Clausius and Mossotti's relation. A single permittivity is a mean over directions, and the single index and the reflectance follow from the mean electronic permittivity. The principal indices are listed lowest first, and the birefringence is their spread.", "Tensors have x along a and y in the plane of a and b, and a Born tensor is that of the atom at its site's listed position, with a row for each direction of the field.", "The structure's stability wasn't tested in HSE06.", "The values leave out spin–orbit coupling.", "The remaining notes are on the crystal's structure and ground state.", "The gap in r²SCAN is typically 20 to 30% too narrow, by our tests."], "values": {"electronic_permittivity": 2.84, "refractive_index": 1.68, "principal_refractive_indices": [1.611, 1.611, 1.821], "birefringence": 0.211, "reflectance_below_the_gap": 0.065, "electronic_polarisability_Å3_per_formula_unit": 11.0, "electronic_permittivity_tensor": [[2.59, 0, 0], [0, 2.59, 0], [0, 0, 3.32]], "born_charges_e": [{"site": "Rb", "mean": 1.25, "tensor": [[1.23, 0, 0], [0, 1.23, 0], [0, 0, 1.28]]}, {"site": "Hg", "mean": 0.84, "tensor": [[0.05, 0, 0], [0, 0.05, 0], [0, 0, 2.41]]}, {"site": "O", "mean": -1.67, "tensor": [[-1.26, 0, 0], [0, -1.26, 0], [0, 0, -2.48]]}]}, "structure": {"cell": {"a": 4.135, "c": 14.246}, "sites": [["Rb", "4e", 0, 0, 0.3328], ["Hg", "2a", 0, 0, 0], ["O", "4e", 0, 0, 0.1381]], "relaxed_in": "r²SCAN", "starting_structure": "a measured one from the Crystallography Open Database"}, "ground_state": {"method": "r²SCAN", "program": "dft", "energy_above_hull_meV_per_atom": 0, "magnetic_order": "none"}, "run_times": {"this_property": ["HSE06 single point (5 atoms, 36 k-points): 8 s on 16 vCPUs (AMD EPYC).", "HSE06 DFPT permittivity and Born charges with their ground state (5 atoms, 36 k-points, further k-points of its own for the field's response): 22 s on 16 vCPUs (AMD EPYC).", "Together these used 8.0 vCPU-minutes."]}}